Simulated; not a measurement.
{"formula": "CsOsF6", "space_group": "R-3m", "property": "altermagnetism and spin splitting", "method": {"name": "r²SCAN", "program": "dft", "known_error": "Its classing of a given order agreed with a second analysis for all 137 antiferromagnets in our tests, so it is as sure as the calculated order and structure."}, "notes": ["In the calculated order, spins are opposed in all of the Os–Os pairs at 5.34 Å and in none at 7.07 Å. The real crystal's pattern can be another.", "The values leave out spin–orbit coupling.", "The remaining notes are on the crystal's structure and ground state.", "With spin–orbit coupling a gap in r²SCAN is usually too narrow, so it needn't be nearer the real one than the gap without.", "The magnetic orders were compared without spin–orbit coupling, which is strong on Os, and can change which is lowest.", "r²SCAN can choose the wrong magnetic order, or give one to a crystal that really has none."], "caution": "The crystal's structure or ground state is in some doubt; see the notes after the results.", "structure": {"cell": {"a": 8.017, "c": 8.016}, "sites": [["Cs", "3a", 0, 0, 0], ["Os", "3b", 0, 0, 0.5], ["F", "18h", 0.11, 0.89, 0.6388]], "relaxed_in": "r²SCAN", "starting_structure": "a calculated one from the Alexandria database"}, "values": {"is_altermagnet": false, "largest_spin_moment_within_a_sphere_μB": 1.42}, "ground_state": {"method": "r²SCAN", "program": "dft", "energy_above_hull_meV_per_atom": 0, "magnetic_order": "antiferromagnetic"}, "notes_on_the_results": {"notes": ["It isn't an altermagnet, since a translation takes one spin's atoms to the other's, which makes the two spins' bands the same at every k-point. None of the orders that were searched is one.", "The remaining notes are on the crystal's structure and ground state.", "Without a U, the gap in r²SCAN of a compound with moments on an open d shell can be several times too narrow."]}}